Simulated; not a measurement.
{"property": "core-level binding energies and their shifts (XPS)", "surface": "hydroxylated rutile SnO₂(110), with 4.7 terminal OH and 4.7 bridging OH per nm²", "species": "What this step leaves on the surface.", "step": "First ligand exchange, on hydroxylated rutile SnO₂(110), with 4.7 terminal OH and 4.7 bridging OH per nm²: WF₆ binds at O–H and loses F as HF", "equation": "O–H* + WF₆ → O–WF₅* + HF", "notation": "A star marks what is bound to the surface.", "molecules": ["WF₆, tungsten hexafluoride", "HF, hydrogen fluoride"], "structure_from": "r²SCAN+rVV10 in our DFT code relaxed it, after a search with a learned potential. In that functional the step's energy is -0.43 eV, where a negative one is downhill. That doesn't show that the step occurs, and the product may have lower forms.", "series": ["Core levels after a step on several surfaces: WF₆ binds at X–H and loses F as HF, changing the surface"], "slab": "The slab was cut from the bulk crystal, with 4 trilayers, of which the lowest 2 are held. Water was split on it, at places that were sought with the learned potential PET-MAD and ranked in r²SCAN+rVV10. Its back has the same ending, which is held too. Here its cell has 108 O, 48 Sn, 23 H, W and 5 F in all, on 1.29 nm², which makes 0.78 of the added species per nm². Binding on this face changes with the number of layers. On the bare slab, split water is bound about 0.1 eV (6%) more weakly than with five or six.", "definition": "A binding energy is the energy that takes one electron out of that atom's core shell, with the other electrons relaxed and the nuclei held, as in the main line of an X-ray photoelectron spectrum (XPS). It counts from the clean face's vacuum level, with the substrate's own lines held where they are on the clean face, as spectra are aligned in practice. A measured spectrum counts from the sample's Fermi level, and so lies several eV lower, so it's the distances between the lines here, the substrate's included, that compare with one. A shift is this line less the other, so that a positive one is a higher binding energy. Its initial-state part is the change in the depth of the shell's Kohn–Sham level without a hole, and its final-state part is the rest, which is negative where the hole is better screened. Satellites, multiplets and vibrations are left out.", "method": "Plane-wave PAW DFT in VASP 6.6.1, in r²SCAN, HSE06 and PBEsol, all on that one structure, with a cutoff of 450 eV, real-space projectors, Gaussian smearing of 0.05 eV, the Γ point, and the Coulomb kernel cut off across the vacuum. The PAW files are O, Sn_d, H, W_sv_GW and F. Each energy is the difference of two self-consistent total energies, with and without the hole (ΔSCF). The hole is spherical and has no spin, and the rest of the core is frozen. The runs have no spin. The electron leaves the slab. Our own classical correction turns the thin slab, with a hole in every cell, into a thick solid with one hole. It treats the hole as a charge in a layered dielectric (after Komsa and Pasquarello, Phys. Rev. Lett. 110, 095505, 2013), whose permittivity is the slab's own answer to a field in r²SCAN. With a hole the bands' fillings are held, with few or no empty bands, so VASP's warnings of too few bands and of their order are expected. The energy is minimised until a step gains under 3 meV, or for at most 16 steps (twice, if those still gain over 30), in PBEsol from the ground state's orbitals, and then in each other functional from the last one's. That aims at the state which grows out of the ground state, though where the hole pulls an empty level down, electrons can drift into it. Charges are Bader's, from critic2, and count the hole's own. They're only a rough guide to a shift, since a hole makes its atom's basin swell, and the border between two atoms of one element moves easily. So a species' gain of Bader electrons overstates what the hole draws from the slab, most of all where its atom is bonded to the surface. A bond here is a distance within about 0.4 Å of the sum of two covalent radii.", "scale": "The calculation gives only differences, so each functional is made to match one measured line of each element, which no shift depends on: W 4f7/2 at 31.4 eV from the Fermi level in tungsten (as given by the X-Ray Data Booklet), with HSE06 made to match r²SCAN on a smaller cell of it; F 1s at 694.31 eV in HF gas (as given by Beach, 1985); O 1s at 539.9 eV in H2O gas (as given by Ozaki et al., 2016); Sn 3d5/2 at 484.9 eV from the Fermi level in white tin (as given by the X-Ray Data Booklet), with HSE06 made to match r²SCAN on SnMe4 gas instead. ", "known_errors": "Our lab check was on OH, water and small molecules on oxides, half of them on TiO₂. r²SCAN missed 14 measured shifts between two lines of one element in one sample by 0.30 eV on average, or 11% of their mean size (HSE06 by 0.31 eV and PBEsol by 0.29 eV), and by 1.1 at most, and had the right sign in 14 of the 14 of 0.2 eV or more. It missed 4 distances between lines of unlike elements by 0.34 eV on average, or 0.16% (HSE06 by 0.26 eV and PBEsol by 0.53 eV), and by 0.5 at most. That met our own marks. It had no case like this one, with such a species on this sort of substrate, so these values' errors may be larger. A transition metal's own line in a compound is less sure: r²SCAN missed 6 measured shifts of Ti, Cr, Fe and Co between gases by 0.45 eV on average, or 18% (HSE06 by 0.30 eV). The scale of W and Sn is set in a metallic crystal, and carries over to other materials less well. On such scales r²SCAN's binding energies of gases were off from measurements by -0.1 to +0.1 eV for Sn, -1.2 to -0.3 eV for Ti, -1.1 to -0.3 eV for Cr, +0.3 to +0.4 eV for Fe and +0.2 to +0.9 eV for Co (at most 0.3%), and no other element was tested. A distance between such a line and another element's has that error too, and shifts between like compounds should be surer. On the molecules by which we chose the PAW files, r²SCAN's shifts differed on average from those of all-electron PySCF, whose whole core relaxes, by 0.07 eV for W (1%; 4 molecules; 0.03 eV in the final-state part alone), 0.03 eV for F (3%; 8 molecules; 0.01 eV in the final-state part alone), 0.03 eV for O (2%; 8 molecules; 0.05 eV in the final-state part alone) and 0.03 eV for Sn (1%; 5 molecules; 0.17 eV in the final-state part alone). In tests on a few insulators and semiconductors, a line moved by 0.03 eV on average and 0.16 at most with the holes twice as far apart, at the same coverage (21 holes, in PBEsol); by 0.03 eV on average and 0.10 at most with a thicker slab (9 holes, in PBEsol); by 0.01 eV on average and 0.08 at most with a finer k-mesh (15 holes, in PBEsol); by 0.03 eV on average and 0.13 at most with a cutoff of 600 eV and exact projectors (9 holes, in r²SCAN). Between our thin slabs of one compound, the distance of the substrate's own lines from each other varies by up to about 0.4 eV (0.7 in SrTiO₃). No shift of a surface species from a free molecule was checked against measurements, and such a one also has the error of the face's vacuum level. The lines are for this coverage, and include the field of the species in the other cells. In three PBEsol tests outside metals, a quarter of the coverage moved a line by 0.14 to 0.37 eV, or 14 to 27% of the species' change to the vacuum level. A line also depends on its structure: bonds 0.02 Å shorter moved one molecule's Hf 4f by 0.22 eV.", "doubts_on_the_structure": ["Each line's atom is described by its bonds in the structure that was used."], "substrate": {"about": "Its own lines are of a hole on one atom near the clean slab's middle, which is only 7 Å under its outermost atoms, moved by their initial-state shifts to the mean of that element's atoms there.", "binding_energy_eV": {"Sn 3d5/2": {"r²SCAN": 492.1, "HSE06": 492.29, "PBEsol": 491.76}, "O 1s": {"r²SCAN": 536.0, "HSE06": 536.03, "PBEsol": 535.94}}, "electronic_permittivity_in_the_slab's_middle_in_r²SCAN": 3.9, "change_of_the_vacuum_level_from_the_clean_face's_in_r²SCAN_eV": 0.8}, "lines": [{"line": "W 4f7/2", "atom": "W1", "which_is": "W in F5W, bonded to 5 F, and to O of the surface", "atoms_like_it_with_itself": 1, "bond_lengths_ang": {"F": [1.84, 1.85, 1.87, 1.88, 1.91], "surface O": [1.78]}, "height_over_the_clean_face's_outermost_heavy_atom_ang": 1.8, "doubt": "Its energy was slow to settle, probably as electrons drifted into a level that the hole pulls down. So every functional's value may include some or all of that transfer, and a measured line may be split, or lie higher. The functionals differ by over 1 eV, which is far more than usual.", "binding_energy_eV": {"r²SCAN": 42.59, "HSE06": 43.17, "PBEsol": 41.88}, "shifts": [{"from": "free WF6's W bonded to 6 F", "eV": {"r²SCAN": -3.28, "HSE06": -3.28, "PBEsol": -3.3}, "initial-state_part_in_r²SCAN_eV": -1.65, "final-state_part_in_r²SCAN_eV": -1.63}], "in_r²SCAN": {"bader_charge_without_and_with_the_hole_e": [3.34, 3.19], "species'_gain_of_bader_electrons_with_the_hole": 0.47, "correction_for_the_hole's_images_already_included_eV": 3.31}}, {"line": "F 1s", "atom": "F2", "which_is": "F in F5W, bonded to W", "atoms_like_it_with_itself": 1, "bond_lengths_ang": {"W": [1.87]}, "height_over_the_clean_face's_outermost_heavy_atom_ang": 3.6, "doubt": "Its energy was slow to settle, probably as electrons drifted into a level that the hole pulls down. So every functional's value may include some or all of that transfer, and a measured line may be split, or lie higher. ", "binding_energy_eV": {"r²SCAN": 690.28, "HSE06": 690.33, "PBEsol": 690.16}, "shifts": [{"from": "free WF6's F bonded to W", "eV": {"r²SCAN": -3.11, "HSE06": -3.12, "PBEsol": -3.18}, "initial-state_part_in_r²SCAN_eV": -2.02, "final-state_part_in_r²SCAN_eV": -1.09}], "in_r²SCAN": {"bader_charge_without_and_with_the_hole_e": [-0.61, 0.06], "species'_gain_of_bader_electrons_with_the_hole": 0.28, "correction_for_the_hole's_images_already_included_eV": 3.56}}, {"line": "F 1s", "atom": "F3", "which_is": "F in F5W, bonded to W", "atoms_like_it_with_itself": 4, "bond_lengths_ang": {"W": [1.88]}, "hydrogen_bonds": ["accepted from O, 1.94 Å from the H"], "height_over_the_clean_face's_outermost_heavy_atom_ang": 2.0, "binding_energy_eV": {"r²SCAN": 691.01, "HSE06": 691.05, "PBEsol": 690.88}, "shifts": [{"from": "free WF6's F bonded to W", "eV": {"r²SCAN": -2.39, "HSE06": -2.4, "PBEsol": -2.46}, "initial-state_part_in_r²SCAN_eV": -1.3, "final-state_part_in_r²SCAN_eV": -1.09}], "in_r²SCAN": {"bader_charge_without_and_with_the_hole_e": [-0.63, 0.04], "species'_gain_of_bader_electrons_with_the_hole": 0.18, "range_of_the_like_atoms'_initial-state_shifts_from_this_one_eV": [-0.21, 0.25], "correction_for_the_hole's_images_already_included_eV": 3.4}}, {"line": "O 1s", "atom": "O4", "which_is": "surface O bonded to Sn, and to W of the species", "atoms_like_it_with_itself": 1, "bond_lengths_ang": {"Sn": [2.07], "species W": [1.78]}, "height_over_the_clean_face's_outermost_heavy_atom_ang": 0.1, "binding_energy_eV": {"r²SCAN": 536.92, "HSE06": 537.01, "PBEsol": 536.81}, "shifts": [{"from": "the substrate's own line", "eV": {"r²SCAN": 0.92, "HSE06": 0.98, "PBEsol": 0.87}, "initial-state_part_in_r²SCAN_eV": 0.63, "final-state_part_in_r²SCAN_eV": 0.29}], "in_r²SCAN": {"bader_charge_without_and_with_the_hole_e": [-1.05, -0.67], "correction_for_the_hole's_images_already_included_eV": 3.29}}], "agreement_of_the_functionals": {"shifts_whose_sign_they_agree_on": 4, "shifts_whose_sign_they_disagree_on": 0, "their_mean_span": "0.07 eV, or 3% of the shifts' mean size"}, "clean_face's_top_atoms'_binding_energies_in_r²SCAN_eV": ["O bonded to H and Sn, 0.0 Å deep: 536.67", "O bonded to H and 2 Sn, 0.7 Å deep: 537.29", "O bonded to 3 Sn, 1.8 Å deep: 536.32", "O bonded to 3 Sn, 2.2 Å deep: 536.01", "O bonded to 3 Sn, 3.3 Å deep: 536.24"], "structure": {"about": "In Å, with z along the outward normal. The atoms with lines are numbered, and the rest of the species and the slab's nearest atoms follow.", "cell_ang": [[11.709, 0.0, 0.0], [4.018, 10.997, 0.0], [0.0, 0.0, 29.0]], "atoms": ["W1 0.00 0.00 0.00", "F2 -0.04 0.52 1.80", "F3 1.86 0.09 0.18", "O4 0.15 -0.36 -1.74", "F -0.09 -1.75 0.53", "F 0.02 1.87 -0.40", "F -1.84 0.19 -0.04", "H -1.30 2.07 -1.63", "H 2.62 1.26 -1.18", "Sn 0.32 -0.47 -3.80", "H 1.61 3.30 -2.01", "O -1.62 2.34 -2.50", "H -3.62 -0.43 -2.05", "O -2.67 -1.86 -1.82", "O -1.72 -0.27 -3.90", "O -0.24 -2.45 -3.66", "O 2.83 1.96 -1.81", "O 2.38 -0.61 -3.60", "O 0.84 1.52 -3.87", "O 1.10 4.02 -2.48", "O -4.14 0.32 -2.48", "H -3.24 -2.53 -1.43"]}, "run_times": ["the ground state of a slab in VASP, in PBEsol and then r²SCAN and then HSE06, with its answer to a field (185 atoms): 7,995 s on 16 vCPUs (AMD EPYC).", "a core hole of a slab in VASP, in PBEsol and then r²SCAN and then HSE06, 4 runs (185 atoms): 4,014 to 5,102 s each on 16 vCPUs (Intel Xeon)."]}